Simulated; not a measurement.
{"formula": "PrZnSn", "space_group": "P6_3/mmc", "property": "plasma frequency and Fermi velocity", "method": {"name": "r²SCAN", "program": "Our DFT code and BoltzTraP2 26.3.1", "known_error": "In our tests on 28 metals, its plasma frequencies missed the measured ones by 13% in the median and were mostly too high, most of all in the magnets Fe and FeSn, at 1.7 and 2.6 times the measured."}, "notes": ["BoltzTraP2 interpolated the bands from 176 irreducible k-points. The sums over the Fermi surface are at 300 K, without spin–orbit coupling. The plasma frequency is Drude's, unscreened. All electrons are taken to have one mean free path λ, which isn't calculated. Correlations that make electrons heavier are left out.", "The remaining notes are on the crystal's structure and ground state.", "Pr is calculated as trivalent, with its 4f electrons held in the core, so their moment and levels are left out. Its PAW file is pslibrary's, regenerated with an added f projector that was set by agreement with VASP.", "The ground state's values with spin–orbit coupling are our DFT code's without it, plus the changes that VASP finds in r²SCAN, since our DFT code can't add it with our PAW files that hold 4f electrons in the core."], "values": {"plasma_frequency_eV": 2.12, "rms_fermi_velocity_1e5_m_per_s": 4.77, "resistivity_times_mean_free_path_1e-16_ohm_m2": 55.4, "lowest_plasma_frequency_eV": 1.4, "highest_plasma_frequency_eV": 2.4, "resistivity_times_mean_free_path_along_best_axis_1e-16_ohm_m2": 45.1, "resistivity_times_mean_free_path_along_worst_axis_1e-16_ohm_m2": 102}, "structure": {"cell": {"a": 4.542, "c": 16.979}, "sites": [["Pr", "2a", 0, 0, 0], ["Pr", "2b", 0, 0, 0.25], ["Zn", "4f", "1/3", "2/3", 0.1555], ["Sn", "4f", "1/3", "2/3", 0.6169]], "relaxed_in": "r²SCAN", "starting_structure": "a calculated one from the Materials Project"}, "ground_state": {"method": "r²SCAN", "program": "our DFT code", "energy_above_hull_meV_per_atom": 0, "magnetic_order_without_4f_moments": "none"}, "notes_on_the_results": {"notes": ["The plasma frequency is 2.40 eV in the ab plane and 1.40 along c, with a root mean square of 2.12. On their own k-mesh, these sums have 0.19 states per eV and atom at the Fermi level.", "The resistivity times λ is 45.1 × 10⁻¹⁶ Ω m² in the ab plane and 102 along c, with a harmonic mean of 55.4."]}, "run_times": {"this_property": ["Our DFT code, r²SCAN single point with band energies (12 atoms, 243 k-points, bands at 28 k-points): 25 s on 4 vCPUs (AMD EPYC).", "Our DFT code, r²SCAN single point with band energies, 4 runs (12 atoms, 243 k-points): from 9 s (bands at 81 k-points) to 24 s (bands at 320 k-points) on 16 vCPUs (AMD EPYC), summing to 71 s.", "BoltzTraP2, band interpolation and Boltzmann transport, 3 runs (12 atoms): from 4 s (6 bands, 28 irreducible k-points) to 5 s (8 bands, 176 irreducible k-points) on 4 vCPUs (AMD EPYC), summing to 13 s.", "Together these used 21 vCPU-minutes."]}}